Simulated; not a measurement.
{"formula": "Cu9Au2Zn", "space_group": "P4/mmm", "property": "orbital make-up of the electronic states", "method": {"name": "r²SCAN, with Löwdin's projections of the states", "program": "our DFT code", "known_error": "In our tests on 61 crystals, our DFT code and VASP agreed within 0.05 eV on a centre and 1 point on a share nine times in ten, but another choice of orbitals often changes a share by 10 to 60% of itself, and typically moves a centre by 0.1 eV, or by 0.3 for an early metal's d and 0.7 for a metal's p."}, "notes": ["Our DFT code projects the states on free atoms' orbitals, made orthogonal by Löwdin's method, and our own script averages over energy, so counts and shares are approximate.", "A shell's centre is the mean energy of the middle 80% of its filled states, over all its element's atoms, and its marks are the means around their 10% and 90% points. Its count includes its share of the bonds, so a formally empty shell has one too.", "In our tests against measurement (in arXiv:1505.05245 and arXiv:2007.11150), r²SCAN put the d states of Zn and Cd 1.6 to 3.2 eV too high.", "Energies are from the Fermi level, and states are counted down to −12 eV, or −17 for Zn 3d. A shell may have gaps between its marks, so its centre is a mean and needn't be a level. Weight in a distant band can pull a mark far out, and the centre too.", "Densities of states are of both spins, and are converged to about 5%, except beside narrow peaks and in dips. Those at the Fermi level are averaged over about 0.1 eV, so beside a steep edge they take in its tail.", "These states are calculated without spin–orbit coupling, which would split Au 5d."], "caution": "Some of these results are doubtful; see the notes after them.", "structure": {"cell": {"a": 3.703, "c": 11.09}, "sites": [["Cu", "1a", 0, 0, 0], ["Cu", "2e", 0, 0.5, 0.5], ["Cu", "2g", 0, 0, 0.3282], ["Cu", "4i", 0, 0.5, 0.1582], ["Au", "2h", 0.5, 0.5, 0.33], ["Zn", "1c", 0.5, 0.5, 0]], "relaxed_in": "r²SCAN", "starting_structure": "a calculated one from the Alexandria database"}, "values": {"filled_shells": {"Cu 3d": {"electrons_per_atom": 9.8, "centre_eV": -2.9, "lower_mark_eV": -4.5, "upper_mark_eV": -1.9}, "Au 5d": {"electrons_per_atom": 9.7, "centre_eV": -5.25, "lower_mark_eV": -6.5, "upper_mark_eV": -2.4}, "Zn 3d": {"electrons_per_atom": 10.0, "centre_eV": -7.7, "lower_mark_eV": -7.9, "upper_mark_eV": -7.1}}, "states_at_the_fermi_level_per_eV_per_atom": 0.28, "mean_states_per_eV_per_atom_in_ranges_from_the_fermi_level": {"−1.5 to 0 eV": 0.33, "−0.3 to 0 eV": 0.29, "0 to 0.3 eV": 0.27, "0 to 1.5 eV": 0.26}, "shares_at_the_fermi_level_percent": {"Cu 3d": 25, "Au 5d": 5, "the rest": 69}, "states_at_the_fermi_level_per_eV_per_atom_of_its_element": {"Cu 3d": 0.095, "Au 5d": 0.086, "Zn 3d": 0.009}}, "ground_state": {"method": "r²SCAN", "program": "our DFT code", "energy_above_hull_meV_per_atom": 9, "magnetic_order": "none"}, "notes_on_the_results": {"notes": ["Within 1.5 eV of the Fermi level the density of states, per eV and atom and averaged over about 0.1 eV, is highest (0.40) at −1.30 eV. Within 1.5 eV of the Fermi level it is lowest (0.23) at +1.30 eV.", "The rest of the states lies in shells that aren't named, such as most elements' outer s, or in no orbital, as between the atoms. At the Fermi level it is so large that the named shells are a poor description. Most metals' empty p shells aren't projected on, so their neighbours' counts and shares take in part of that weight."]}, "run_times": {"this_property": ["Our DFT code, r²SCAN single point with density of states (12 atoms, 400 k-points, 1,944-point k-mesh for the density of states): 33 s on 16 vCPUs (AMD EPYC)."]}}